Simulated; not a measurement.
{"formula": "Ge(SeO3)2", "space_group": "P2_1/c", "property": "point defect", "of": {"defect": "S on O's site", "site": ["O", "4e", 0.2882, 0.7128, 0.5872]}, "method": {"name": "DD-RSH-CAM supercell at one k-point, with the atoms held where r²SCAN left them after a search in PBEsol, and corrected for its size", "program": "VASP 6.6.1, with our DFT code for the band gap and the permittivities, and pydefect 0.10.1 for the correction", "known_error": "This sort of defect wasn't checked systematically, but donors' levels deeper than 0.1 eV were 0.4 eV from measured ones on average, and anion vacancies' 0.2 eV."}, "notes": ["No charge more positive than +4 was calculated, though it may reach one, so a level may be missing. An electron that might trap itself beside it wasn't sought. Only the nearest neighbours are listed, so longer bonds may be left out.", "In our tests on nine oxides of Zn, Cd or main-group metals, DD-RSH-CAM's gap was always wider than the measured one, by 0.7 eV on average. So this gap may be too wide, and levels may lie nearer one edge or both than is given.", "The remaining notes are on the crystal's structure and ground state.", "The gap in r²SCAN is typically 20 to 30% too narrow, by our tests."], "caution": "Some of these results are doubtful; see the notes after them.", "values": {"host_band_gap_eV": 7.81, "stable_charges": null, "transition_levels": [{"charges": "+4/0", "above_valence_band_eV": 2.35, "below_conduction_band_eV": 5.46}, {"charges": "0/-2", "above_valence_band_eV": null, "below_conduction_band_eV": null}]}, "structure": {"cell": {"a": 5.067, "b": 6.879, "c": 8.83, "beta": 124.1}, "sites": [["Ge", "2a", 0, 0, 0], ["Se", "4e", 0.3106, 0.1727, 0.7964], ["O", "4e", 0.1951, 0.0891, 0.242], ["O", "4e", 0.2882, 0.7128, 0.5872], ["O", "4e", 0.2839, 0.1604, 0.9828]], "relaxed_in": "r²SCAN", "starting_structure": "a calculated one from the Materials Project"}, "ground_state": {"method": "r²SCAN", "program": "our DFT code", "energy_above_hull_meV_per_atom": 0, "magnetic_order": "none"}, "notes_on_the_results": {"notes": ["Charges from +4 to −2 were calculated, in a supercell of 72 atoms whose images lie 10.1 Å apart. There, at one mean-value k-point, away from Γ, VASP relaxed 27 defect structures with PBEsol, and then, with r²SCAN, the best at each charge that the defect held. A relaxation stops, often at its first step in the second functional, once it is predicted to gain under 4 meV more in the first or 8 meV in the second, and that gain is counted. One that runs out of steps may have up to 50 meV left. The size correction (after Kumagai and Oba) uses a static permittivity of 6.4 to 8.9 by axis. Of three sites it is on the one that is lowest at a charge of 0, by 0.03 and 0.21 eV in PBEsol. Its other charges were started only there, and on another site its levels may differ.", "VASP then ran DD-RSH-CAM on seven of the defect's structures and on the perfect cell, with the atoms held. Those are the states that were stable in r²SCAN or might become so, and the hybrid hasn't tested any other charge. The valence-band top is the perfect cell's highest level, moved by r²SCAN's step from its k-point to the true top, and the gap of 7.8 eV is DD-RSH-CAM's by our DFT code. DD-RSH-CAM's share of exact exchange falls from 100% at short range to 30% at long range, which is the inverse of the crystal's electronic permittivity, and is half way between at 0.4 Å.", "The study in r²SCAN has these doubts. At a charge of −2, but for the move of the conduction-band bottom to HSE06's, electrons are bound hardly more deeply than in the perfect crystal, if at all, and may lie on the host. So that charge isn't counted. Whether a charge more negative than 0 is stable isn't known, since that turns on an energy that this method can't give. The hybrid ran only on its structures, so a level beside a charge of −2 isn't settled here either.", "As the Fermi level rises through the gap, the defect's charge seems to go from +4 to 0, then −2. (+4/0) lies 2.35 eV above the valence-band top and 5.46 eV below the conduction-band bottom. It takes more than one electron at once (negative U), and there the charge +3 lies 0.85 eV higher, +2 lies 0.59 eV higher and +1 lies 0.23 eV higher. (0/−2) isn't settled, and came out 6.15 eV above the valence-band top and 1.65 eV below the conduction-band bottom. It takes more than one electron at once (negative U), and there the charge −1 lies 0.38 eV higher.", "Counting from the valence-band top, the study from r²SCAN's energies, in HSE06's gap of 5.8 eV, has (+4/0) at 1.34 eV; (0/−2) at 4.63 eV. That puts (+4/0) 4.49 eV and (0/−2) 1.19 eV below HSE06's conduction-band bottom. Not all of that study's levels are settled.", "At a charge of 0, it has 1 Se at 2.15 Å and 1 Ge at 2.30 Å, where O had 1 Se at 1.71 Å and 1 Ge at 1.90 Å, and lies 0.5 Å off the site. At a charge of −2, it has 1 Se at 2.20 Å and 1 Ge at 2.27 Å, where O had 1 Se at 1.71 Å and 1 Ge at 1.90 Å, and lies 0.6 Å off the site, and one Se atom has moved 1.3 Å off its site. At a charge of +4, it has 2 O at 1.53 Å, where O had 1 Se at 1.71 Å and 1 Ge at 1.90 Å (of which 1 Ge is now 3.39 Å away and 1 Se is now 2.45 Å away), and lies 1.2 Å off the site, and 2 Se atoms have moved 0.9 to 1.1 Å off their sites.", "At a charge of +4, DD-RSH-CAM leaves a force of 2.8 eV/Å, net of any in the perfect cell, on an atom, so that state might gain up to some tenths of an eV by relaxing.", "At a charge of −2 at least one starting structure didn't settle, or rearranged the whole cell, and is left out."]}, "run_times": {"this_property": ["Our DFT code, r²SCAN DFPT permittivity and Born charges with their ground state (18 atoms, 40 k-points, further k-points of its own for the field's response): 12 s on 16 vCPUs (AMD EPYC).", "Our DFT code, RPA@r²SCAN dielectric matrix at one q-point with its ground state (18 atoms, 2 k-points, 1,063 empty bands, 150 eV screening cutoff): 24 s on 16 vCPUs (AMD EPYC).", "Our DFT code, DD-RSH-CAM single point (18 atoms, 24 k-points): 55 s on 16 vCPUs (Intel Xeon).", "Our DFT code, DD-RSH-CAM's screened stand-in single point with band energies (18 atoms, 24 k-points, bands at 5 k-points): 84 s on 16 vCPUs (AMD EPYC).", "Our DFT code, r²SCAN single point (18 atoms, 40 k-points): 8 s on 4 vCPUs (AMD EPYC).", "Our DFT code, HSE06 single point with band energies (18 atoms, 24 k-points, bands at 5 k-points): 74 s on 16 vCPUs (AMD EPYC).", "Our DFT code, r²SCAN single point with band energies (18 atoms, 72 k-points, bands at 4 k-points): 12 s on 4 vCPUs (AMD EPYC).", "Our DFT code, r²SCAN DFPT Γ-point phonons, permittivity and Born charges with their ground state (18 atoms, 40 k-points, further k-points of its own for the field's response): 30 s on 16 vCPUs (AMD EPYC).", "pydefect, finite-size charge corrections, 32 runs: 2 to 3 s each on 4 vCPUs, summing to 86 s.", "Its runs, timed or not, include those on the perfect crystal, and the semilocal search for the defect's structures."]}}